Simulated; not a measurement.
{"fragment": "SiH(CH3)3", "formula": "SiC3H10", "covered_by": "Me-amd*, 4 in the cell, or 2.5 a nm²", "abbreviations": {"Me-amd": "N,N'-dimethylacetamidinate, C4H9N2"}, "face": "Ir(111)", "about": "Part of a network of reactions for the thermal atomic layer deposition of Ir on itself. The slab was cut from the crystal at rev-vdW-DF2's lattice (a = 3.859 Å), and is 11.1 Å thick, with its lowest 67% of atoms held. In rev-vdW-DF2's tests of this slab with Cl, CO and an adatom, a finer k-mesh than the energies' moved an energy of adsorption by up to 0.02 eV (1.0%), a wider cell (where the site was the same) by 0.05 eV (2.3%), and more held layers by 0.06 eV (2.9%), where the percentages are of those energies' mean size.", "method": "Plane-wave PAW DFT in our DFT code. rev-vdW-DF2 made the structures and vibrations, from starts that learned potentials proposed, and r²SCAN+rVV10, optB88-vdW and RPBE are single points on those structures. optB88-vdW is close kin to rev-vdW-DF2, so their agreement shows little. RPBE has no dispersion, so it binds large fragments too weakly, to the slab and to each other. A star marks what is adsorbed. Energies are electronic, with no zero-point energy unless they say so. PET-MAD ran with D3 dispersion. The slab is Ir150, with its lowest 100 atoms held, in a cell of 1.61 nm² by 30 Å, with a dipole correction. Its k-mesh is 2×2 shifted for structures and 3×3 shifted for energies, which are extrapolated from a Gaussian smearing of 0.2 eV. Each energy had a search for lower electronic states. rev-vdW-DF2's also tested for a magnet, and the other methods have spin only where it found one. In a bond or a structure the slab's atoms are marked (s) and the layer's (l), and z is from the slab's highest atom under the layer alone. Atoms count as bonded within 1.22 times the sum of their covalent radii plus 0.1 Å, and hollows of different stacking aren't told apart. Wavenumbers are with the slab held still, so by the reduced mass the stretch of a bond to one of its atoms is too low, by up to about half where that atom is much the lighter. The layer is held still too, so the stretch of a heavy atom's bond to one of its light atoms can be several times too low. The layer's copies are spectators, and whatever the equation names is added to them. Every structure has that same count, which stay whole on the slab but are arranged anew, and its energy is taken against the layer alone, as its own search arranged it, which needn't be the lowest way. What is added can squeeze the spectators into the rest of a small cell, which can cost more than on a wide face at this coverage. Only a metal atom that is added, bare or in a complex, may bond to spectators, and not if one of its ligands is their like. Any other bond to one counts as another species, and so as another step. Whether such a layer would form, or last at a process's temperature, isn't tested here.", "the_layer_alone_in_rev-vdW-DF2": {"copies_by_their_bonds": {"N to 1 Ir (×2)": 4}}, "known_errors": ["Against 9 binding energies of H, O and small molecules on Ru, Rh and Ir, derived from measurements, the mean absolute error was 0.33 eV (29% of the mean size) in rev-vdW-DF2, 0.49 (43%) in r²SCAN+rVV10, 0.33 (29%) in optB88-vdW and 0.29 (25%) in RPBE. In rev-vdW-DF2, all of them were too strong. RPBE's error is mostly that of NH₃ and two alkanes, which it binds too weakly or not at all. In rev-vdW-DF2, 7 differences between them of over 0.2 eV (0.61 on average) were 25% off, and 100% had the right sign. So rev-vdW-DF2 missed our pass mark (0.2 eV and 25%, with differences under 50% off and 85% right in sign). Trends between faces are barely tested. No measured case had a halogen, a precursor or a large ligand, or was on Mo or a compound.", "That check is of clean faces. Among spectators only two values were checked, water's binding among O on Ru and CO's barrier to burning among O on Rh (with 0.44 of a layer, against the measured 0.5), and the mean absolute error was 0.18 eV (20% of the mean size) in rev-vdW-DF2, 0.33 (37%) in r²SCAN+rVV10, 0.18 (21%) in optB88-vdW and 0.27 (30%) in RPBE. These are too few for a pass.", "A lower arrangement may exist. A fragment that is no step's reactant has seldom had such a start.", "Of 161 random states and tops on covered faces, a search twice as long from another seed found one lower by over 0.1 eV for 29 (18%), by 1.12 eV at most, and only a higher one for 25. It found one for 1 of the 2 that had none.", "In 14 random cases with no spin in the narrower cells, VASP's r²SCAN+rVV10 gave the saddles' heights over their two ends within 0.008 eV of this program's on average (1.0% of their mean size), and 0.04 eV at worst."], "search": "The learned potential PET-MAD relaxed 56 starts, and then 32 changes to the lowest. The starts brought the free molecule down onto the layer or into a hole in it, or took its poses from the clean face, so a lower form may lie behind a barrier. Another learned potential relaxed the lowest again. DFT relaxed 5 of the proposed structures.", "reaction": "SiH(CH3)3(g) → SiH(CH3)3*", "its_energy_eV": {"covered": {"rev-vdW-DF2": -0.57, "r²SCAN+rVV10": -0.65, "optB88-vdW": -0.78, "RPBE": 0.53, "range": "1.31 eV, 207% of their mean size (0.21 eV without RPBE)", "signs": "differ, but only by RPBE's"}}, "in_rev-vdW-DF2": {"bonded": "it lies clear of the slab", "bonds_to_the_slab_Å": "none, and the nearest contact is 2.96 Å", "own_bonds_Å": {"C1–Si5": 1.87, "Si5–H6": 1.51, "Si5–C7": 1.87, "Si5–C11": 1.89}, "bader_charge_e": -0.03, "bader_charges_e": {"C1": -0.74, "Si5": 2.75, "C7": -0.73, "C11": -0.69}, "work_function_eV": {"the_layer_alone": 3.1, "with_it": 3.29}, "wavenumbers_cm-1": "47 52 62 69 93 98 196 204 213 217 228 244 599 602 612 667 697 709 820 830 840 883 889 1229 1237 1245 1389 1392 1396 1402 1412 1417 2068 2920 2924 2935 2986 2990 3004 3005 3007 3013", "to_the_nearest_spectators_Å": ["H3–H(l) 2.29", "H9–H(l) 2.39", "H4–N(l) 2.59"], "structure_Å": "C1 0.00 0.00 3.66; H2 0.86 0.19 2.99; H3 0.22 -0.89 4.26; H4 -0.85 -0.23 2.99; Si5 -0.35 1.50 4.72; H6 -1.38 1.15 5.76; C7 -1.01 2.90 3.67; H8 -0.35 3.10 2.81; H9 -1.12 3.83 4.25; H10 -1.99 2.65 3.24; C11 1.21 2.04 5.63; H12 2.01 2.30 4.92; H13 1.59 1.25 6.29; H14 1.02 2.93 6.26; H(l) 2.02 -2.24 3.82; H(l) -3.14 5.01 3.75; N(l) -2.95 -1.43 2.05"}, "notes": ["So that value says nothing of the layer's effect, and isn't given."], "run_times": ["a search for a fragment's layers with the learned potential PET-MAD (270 atoms): 10,262 s on 16 vCPUs (AMD EPYC).", "anneals by molecular dynamics, and relaxations with a learned potential, and not DFT (210 atoms): 48 s on one shared H100.", "relaxations with a learned potential, and not DFT, 2 runs (210 to 224 atoms): 1 to 2 s each on one shared H100.", "rev-vdW-DF2 relaxation of a slab in our DFT code, 9 runs (210 to 224 atoms): 426 to 882 s each on 16 vCPUs (AMD EPYC, Intel Xeon).", "rev-vdW-DF2 single point on a slab in our DFT code, with a search for lower electronic states, 2 runs (210 to 224 atoms): 1,011 to 1,086 s each on 32 vCPUs (AMD EPYC, Intel Xeon).", "a search for a fragment's poses with the learned potential PET-MAD (164 atoms): 947 s on 16 vCPUs (Intel Xeon).", "a search for a fragment's poses among spectators with the learned potential PET-MAD (224 atoms): 1,279 s on 16 vCPUs (Intel Xeon).", "r²SCAN+rVV10 single point on a slab in our DFT code, with a search for lower electronic states, 2 runs (210 to 224 atoms): 520 to 612 s each on 32 vCPUs (AMD EPYC, Intel Xeon).", "optB88-vdW single point on a slab in our DFT code, with a search for lower electronic states, 2 runs (210 to 224 atoms): 134 to 194 s each on 32 vCPUs (AMD EPYC, Intel Xeon).", "RPBE single point on a slab in our DFT code, with a search for lower electronic states, 2 runs (210 to 224 atoms): 143 to 217 s each on 32 vCPUs (AMD EPYC, Intel Xeon).", "rev-vdW-DF2 single point on a slab in our DFT code, with a search for lower electronic states (210 atoms): 254 s on 16 vCPUs (Intel Xeon).", "rev-vdW-DF2 force constants of an adsorbate by finite differences in our DFT code, 3 runs (224 atoms): 2,021 to 4,700 s each on 16 vCPUs (AMD EPYC, Intel Xeon)."]}